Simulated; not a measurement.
{"formula": "Cs2SnW3O12", "space_group": "C2", "property": "Mössbauer parameters", "of": {"nucleus": "119Sn"}, "method": {"name": "r²SCAN", "program": "dft", "known_error": "In our tests its isomer shifts missed 27 measured ones by 0.12 mm/s on average, and its splittings were typically a quarter off, and too large for tin(II)."}, "notes": ["The parameters are for atoms at rest. Velocities are for the γ ray of 23.87 keV. The splitting has the sign of eQVzz, for the excited level's tabulated quadrupole moment Q of −132 mb (Stone, IAEA, INDC(NDS)-0833, 2021).", "The isomer shift is against CaSnO₃ or SnO₂, from the density at the nucleus by a straight line that is fitted to the measured shifts of 27 sites. How well it ranks similar crystals hasn't been tested.", "Spin–orbit coupling is left out, which can move the gradients at and beside Sn and W. In our tests it moved some heavy elements' by next to nothing, and Bi's in Bi₂Se₃ by over half.", "The remaining notes are on the crystal's structure and ground state.", "In a wide-gap oxide of Ti, V, Nb, Ta, Mo or W, the gap in r²SCAN is typically 0 to 15% below the measured edge of absorption, by our tests."], "structure": {"cell": {"a": 12.555, "b": 7.444, "c": 7.297, "beta": 124.13}, "sites": [["Cs", "4c", 0.1284, 0, 0.3763], ["Sn", "2a", 0, 0.5286, 0], ["W", "2b", 0, 0.4844, 0.5], ["W", "4c", 0.2472, 0.7406, 0.9793], ["O", "4c", 0.0649, 0.5272, 0.3275], ["O", "4c", 0.1227, 0.3275, 0.6896], ["O", "4c", 0.1278, 0.6959, 0.6902], ["O", "4c", 0.1299, 0.3316, 0.0629], ["O", "4c", 0.1326, 0.7226, 0.0663], ["O", "4c", 0.1896, 0.0164, 0.9412]], "relaxed_in": "r²SCAN", "starting_structure": "a guess, made by putting other elements into another crystal's structure, and relaxing or resizing it with learned potentials"}, "values": {"sites": {"Sn": {"isomer_shift_mm_per_s": -0.03, "quadrupole_splitting_mm_per_s": 0.17, "Vzz_1e21_V_per_m2": -2.0, "asymmetry": 0.19, "Vzz_axis": "at 53° to its shortest bond (to O)"}}}, "ground_state": {"method": "r²SCAN", "program": "dft", "energy_above_hull_meV_per_atom": 0, "magnetic_order": "none"}, "notes_on_the_results": {"notes": ["By Löwdin's projections, Sn's valence shell holds 0.78 s and 1.44 p electrons, of which the p orbital along the axis of Vzz holds 0.49 electrons, and the two across it 0.48 each on average. These counts move charge from anions to cations, so they compare only between sites with like neighbours, and to about 0.03 electron. In our tests an imbalance of under 0.2 electron followed the gradient poorly. In a few test crystals an s electron was worth about +3.6 mm/s of shift, and a p electron −0.4."]}, "run_times": {"this_property": ["r²SCAN single point with electric field gradients (18 atoms, 5×5×5 k-mesh): 17 s on 16 vCPUs (Intel Xeon).", "r²SCAN single point (18 atoms, 5×5×5 k-mesh): 15 s on 16 vCPUs (AMD EPYC).", "Together these used 8.5 vCPU-minutes."]}}